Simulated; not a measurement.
{"series": "Ions by the loss of H from SiHFₙ, in the gas", "what_changes": "the number of F ligands, n", "about": "These values are gathered from the members' own records, and the series may have further members that aren't given here. A pair of members is compared in the methods that have both. The methods disagree on it if two put it in opposite orders, each by more than any stated margin, and it's otherwise too close to tell if one is within that margin. Signs are counted likewise. A percentage is null where the mean size is within the margin. Agreement between methods doesn't show that they're right.", "quantities": [{"quantity": "the threshold at 0 K of dissociative attachment, with the electron on what is lost, in eV", "methods_and_checks": ["A threshold is the least energy that an electron has to bring for the parts at rest, with no barrier or resonance calculated, and a negative one means that the step gives out energy. Single points in PySCF, in a triple-zeta basis with diffuse functions (quadruple zeta for CCSD(T)), on ωB97X-D3(BJ) structures, with a shared spin–orbit shift and, unless the value is vertical, zero-point energy. A member may never have been made. Each ion has the lowest form that any start reached. Other isomers weren't searched for, and may lie lower. Thresholds of attachment aren't checked against measurements."], "members": [{"member": "e⁻ + SiH → Si + H⁻", "ωB97M-V": 2.33, "PBE0-D3(BJ)": 2.39, "r²SCAN-D4": 2.32, "B2GP-PLYP-D3(BJ)": 2.48, "CCSD(T)": 2.33}, {"member": "e⁻ + SiHF → SiF + H⁻", "ωB97M-V": 2.42, "PBE0-D3(BJ)": 2.4, "r²SCAN-D4": 2.34, "B2GP-PLYP-D3(BJ)": 2.54, "CCSD(T)": 2.44}, {"member": "e⁻ + SiHF2 → SiF2 + H⁻", "ωB97M-V": 0.79, "PBE0-D3(BJ)": 1.24, "r²SCAN-D4": 1.32, "B2GP-PLYP-D3(BJ)": 1.24, "CCSD(T)": 1.01}, {"member": "e⁻ + SiHF3 → SiF3 + H⁻", "ωB97M-V": 3.52, "PBE0-D3(BJ)": 3.46, "r²SCAN-D4": 3.36, "B2GP-PLYP-D3(BJ)": 3.67, "CCSD(T)": 3.57}], "agreement": {"margin": 0.05, "all methods": {"on_each_member's_sign": {"agree": 4, "disagree": 0}, "on_each_pair's_order": {"agree": 5, "disagree": 0, "too_close_to_tell": 1}}, "PBE0-D3(BJ) against ωB97M-V": {"on_each_member's_sign": {"agree": 4, "disagree": 0}, "on_each_pair's_order": {"agree": 5, "disagree": 0, "too_close_to_tell": 1}, "mean_difference": 0.107, "mean_absolute_difference_as_percent_of_the_mean_size": 6.5, "mean_absolute_difference_in_changes_between_members_as_percent_of_their_mean_size": 19.4}, "r²SCAN-D4 against ωB97M-V": {"on_each_member's_sign": {"agree": 4, "disagree": 0}, "on_each_pair's_order": {"agree": 5, "disagree": 0, "too_close_to_tell": 1}, "mean_difference": 0.07, "mean_absolute_difference_as_percent_of_the_mean_size": 8.6, "mean_absolute_difference_in_changes_between_members_as_percent_of_their_mean_size": 25.8}, "B2GP-PLYP-D3(BJ) against ωB97M-V": {"on_each_member's_sign": {"agree": 4, "disagree": 0}, "on_each_pair's_order": {"agree": 6, "disagree": 0}, "mean_difference": 0.217, "mean_absolute_difference_as_percent_of_the_mean_size": 9.6, "mean_absolute_difference_in_changes_between_members_as_percent_of_their_mean_size": 12.0}, "CCSD(T) against ωB97M-V": {"on_each_member's_sign": {"agree": 4, "disagree": 0}, "on_each_pair's_order": {"agree": 6, "disagree": 0}, "mean_difference": 0.0725, "mean_absolute_difference_as_percent_of_the_mean_size": 3.2, "mean_absolute_difference_in_changes_between_members_as_percent_of_their_mean_size": 8.3}}}, {"quantity": "the threshold at 0 K of dissociative ionisation, in eV", "methods_and_checks": ["A threshold is the least energy that an electron has to bring for the parts at rest, with no barrier or resonance calculated, and a negative one means that the step gives out energy. Single points in PySCF, in a triple-zeta basis with diffuse functions (quadruple zeta for CCSD(T)), on ωB97X-D3(BJ) structures, with a shared spin–orbit shift and, unless the value is vertical, zero-point energy. A member may never have been made. Each ion has the lowest form that any start reached. Other isomers weren't searched for, and may lie lower. The check that follows covers only the members that are marked as within it. On 16 measured thresholds of dissociative ionisation (of halomethanes, three hydrides and three carbonyls), ωB97M-V is off by a mean of 0.25 eV (2.1%), which passes the limit of 3% that was set beforehand, as do its trends."], "members": [{"member": "e⁻ + SiH → Si⁺ + H + 2 e⁻", "ωB97M-V": 10.99, "PBE0-D3(BJ)": 11.17, "r²SCAN-D4": 11.3, "B2GP-PLYP-D3(BJ)": 10.99, "CCSD(T)": 11.16}, {"member": "e⁻ + SiHF → SiF⁺ + H + 2 e⁻", "ωB97M-V": 10.34, "PBE0-D3(BJ)": 10.51, "r²SCAN-D4": 10.58, "B2GP-PLYP-D3(BJ)": 10.39, "CCSD(T)": 10.52}, {"member": "e⁻ + SiHF2 → SiF2⁺ + H + 2 e⁻", "ωB97M-V": 12.35, "PBE0-D3(BJ)": 12.44, "r²SCAN-D4": 12.44, "B2GP-PLYP-D3(BJ)": 12.39, "CCSD(T)": 12.5}, {"member": "e⁻ + SiHF3 → SiF3⁺ + H + 2 e⁻", "ωB97M-V": 13.29, "PBE0-D3(BJ)": 13.28, "r²SCAN-D4": 13.29, "B2GP-PLYP-D3(BJ)": 13.28, "CCSD(T)": 13.37}], "agreement": {"margin": 0.05, "all methods": {"on_each_member's_sign": {"agree": 4, "disagree": 0}, "on_each_pair's_order": {"agree": 6, "disagree": 0}}, "PBE0-D3(BJ) against ωB97M-V": {"on_each_member's_sign": {"agree": 4, "disagree": 0}, "on_each_pair's_order": {"agree": 6, "disagree": 0}, "mean_difference": 0.107, "mean_absolute_difference_as_percent_of_the_mean_size": 1.0, "mean_absolute_difference_in_changes_between_members_as_percent_of_their_mean_size": 6.4}, "r²SCAN-D4 against ωB97M-V": {"on_each_member's_sign": {"agree": 4, "disagree": 0}, "on_each_pair's_order": {"agree": 6, "disagree": 0}, "mean_difference": 0.16, "mean_absolute_difference_as_percent_of_the_mean_size": 1.4, "mean_absolute_difference_in_changes_between_members_as_percent_of_their_mean_size": 10.6}, "B2GP-PLYP-D3(BJ) against ωB97M-V": {"on_each_member's_sign": {"agree": 4, "disagree": 0}, "on_each_pair's_order": {"agree": 6, "disagree": 0}, "mean_difference": 0.02, "mean_absolute_difference_as_percent_of_the_mean_size": 0.2, "mean_absolute_difference_in_changes_between_members_as_percent_of_their_mean_size": 2.2}, "CCSD(T) against ωB97M-V": {"on_each_member's_sign": {"agree": 4, "disagree": 0}, "on_each_pair's_order": {"agree": 6, "disagree": 0}, "mean_difference": 0.145, "mean_absolute_difference_as_percent_of_the_mean_size": 1.2, "mean_absolute_difference_in_changes_between_members_as_percent_of_their_mean_size": 3.1}}}, {"quantity": "the threshold at 0 K of dissociative attachment, with the electron on what remains, in eV", "methods_and_checks": ["A threshold is the least energy that an electron has to bring for the parts at rest, with no barrier or resonance calculated, and a negative one means that the step gives out energy. Single points in PySCF, in a triple-zeta basis with diffuse functions (quadruple zeta for CCSD(T)), on ωB97X-D3(BJ) structures, with a shared spin–orbit shift and, unless the value is vertical, zero-point energy. A member may never have been made. Each ion has the lowest form that any start reached. Other isomers weren't searched for, and may lie lower. Thresholds of attachment aren't checked against measurements."], "members": [{"member": "e⁻ + SiH → Si⁻ + H", "ωB97M-V": 1.82, "PBE0-D3(BJ)": 1.53, "r²SCAN-D4": 1.48, "B2GP-PLYP-D3(BJ)": 1.73, "CCSD(T)": 1.64}, {"member": "e⁻ + SiHF → SiF⁻ + H", "ωB97M-V": 2.44, "PBE0-D3(BJ)": 2.03, "r²SCAN-D4": 1.99, "B2GP-PLYP-D3(BJ)": 2.28, "CCSD(T)": 2.33}, {"member": "e⁻ + SiHF2 → SiF2⁻ + H", "ωB97M-V": 1.36, "PBE0-D3(BJ)": 1.37, "r²SCAN-D4": 1.5, "B2GP-PLYP-D3(BJ)": 1.48, "CCSD(T)": 1.48}, {"member": "e⁻ + SiHF3 → SiF3⁻ + H", "ωB97M-V": 1.74, "PBE0-D3(BJ)": 1.75, "r²SCAN-D4": 1.88, "B2GP-PLYP-D3(BJ)": 1.87, "CCSD(T)": 1.91}], "agreement": {"margin": 0.05, "all methods": {"on_each_member's_sign": {"agree": 4, "disagree": 0}, "on_each_pair's_order": {"agree": 4, "disagree": 1, "too_close_to_tell": 1}}, "PBE0-D3(BJ) against ωB97M-V": {"on_each_member's_sign": {"agree": 4, "disagree": 0}, "on_each_pair's_order": {"agree": 5, "disagree": 1}, "mean_difference": -0.17, "mean_absolute_difference_as_percent_of_the_mean_size": 9.8, "mean_absolute_difference_in_changes_between_members_as_percent_of_their_mean_size": 47.0}, "r²SCAN-D4 against ωB97M-V": {"on_each_member's_sign": {"agree": 4, "disagree": 0}, "on_each_pair's_order": {"agree": 4, "disagree": 1, "too_close_to_tell": 1}, "mean_difference": -0.128, "mean_absolute_difference_as_percent_of_the_mean_size": 14.5, "mean_absolute_difference_in_changes_between_members_as_percent_of_their_mean_size": 67.8}, "B2GP-PLYP-D3(BJ) against ωB97M-V": {"on_each_member's_sign": {"agree": 4, "disagree": 0}, "on_each_pair's_order": {"agree": 5, "disagree": 1}, "mean_difference": 0.0, "mean_absolute_difference_as_percent_of_the_mean_size": 6.8, "mean_absolute_difference_in_changes_between_members_as_percent_of_their_mean_size": 32.5}, "CCSD(T) against ωB97M-V": {"on_each_member's_sign": {"agree": 4, "disagree": 0}, "on_each_pair's_order": {"agree": 5, "disagree": 1}, "mean_difference": 0.0, "mean_absolute_difference_as_percent_of_the_mean_size": 7.9, "mean_absolute_difference_in_changes_between_members_as_percent_of_their_mean_size": 38.6}}}]}